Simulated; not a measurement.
{"formula": "Ba2RuCuN", "space_group": "P4/mmm", "property": "Bader charges", "method": {"name": "r²SCAN+rVV10, with Bader's analysis of the density", "program": "our DFT code", "known_error": "In our tests on over 100 crystals, our DFT code's and VASP's mean charges of an element differed by 0.01 e in the median, and by about 0.3 e at most, in perchlorates, where our DFT code's match a calculation with all the electrons."}, "notes": ["A Bader charge is not an oxidation state: in a salt it's usually smaller, and in an alloy it also counts how the atoms share the space.", "Our own script averages the atoms' charges, and gives any maximum of the density on a bond between two like atoms of a non-metal or metalloid to those atoms.", "Electrons between the atoms, as in an electride, count as an atom's unless the density has a maximum there."], "values": {"mean_charges_e": {"Ba": 1.2, "Ru": -0.22, "Cu": -0.81, "N": -1.36}, "mean_basin_volumes_Å3": {"Ba": 26.6, "Ru": 26.2, "Cu": 29.4, "N": 12.8}}, "structure": {"cell": {"a": 5.673, "c": 3.773}, "sites": [["Ba", "2e", 0, 0.5, 0.5], ["Ru", "1a", 0, 0, 0], ["Cu", "1c", 0.5, 0.5, 0], ["N", "1b", 0, 0, 0.5]], "relaxed_in": "r²SCAN+rVV10", "starting_structure": "a calculated one from the Alexandria database"}, "ground_state": {"method": "r²SCAN+rVV10", "program": "our DFT code", "energy_above_hull_meV_per_atom": 133, "magnetic_order": "none"}, "run_times": {"this_property": ["Our DFT code, r²SCAN+rVV10 single point with Bader charges (5 atoms, 648 k-points): 11 s on 4 vCPUs (AMD EPYC)."]}}